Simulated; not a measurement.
{"formula": "Na2ZnNiF6", "space_group": "P2_1/c", "property": "refractive index and optical absorption", "method": {"name": "r²SCAN+U by independent particles, moved to HSE06's gap, without excitons, local fields, phonons or spin–orbit coupling", "program": "dft", "known_error": "We have no test on magnets, and in our tests on 54 other crystals with direct gaps over 1.2 eV, it missed the refractive index measured below the gap by 3% on average."}, "notes": ["In a magnet one shift for all transitions is crude, and those within an ion's own shell, which colour many such crystals, are missing.", "The onsets share the error of HSE06's gap. In our tests on 44 magnetic insulators of 3d metals, HSE06 missed the measured gap, mostly an edge of absorption, by 0.7 eV on average, and was usually too wide.", "The remaining notes are on the crystal's structure and ground state.", "In our tests on five chlorides and bromides, the gap in r²SCAN with a U was up to 1.5 eV too narrow. We have tested no fluoride, whose gap may be several eV too narrow.", "r²SCAN+U can choose the wrong magnetic order, or give one to a crystal that really has none."], "structure": {"cell": {"a": 5.346, "b": 5.561, "c": 9.355, "beta": 124.76}, "sites": [["Na", "4e", 0.2679, 0.0614, 0.7501], ["Zn", "2a", 0, 0, 0], ["Ni", "2d", 0.5, 0, 0.5], ["F", "4e", 0.1442, 0.0374, 0.2513], ["F", "4e", 0.2524, 0.6989, 0.0555], ["F", "4e", 0.3616, 0.201, 0.056]], "relaxed_in": "r²SCAN+U (U = 2.4 eV on Ni)", "starting_structure": "a calculated one from the Alexandria database"}, "values": {"refractive_index_at_long_wavelengths": 1.46, "electronic_permittivity": 2.13, "refractive_index_at_589_nm": 1.47, "birefringence_at_long_wavelengths": 0.001, "birefringence_at_589_nm": 0.001, "abbe_number": 78, "onset_of_direct_absorption_at_1_per_μm_eV": 6.62, "onset_above_band_gap_eV": 0.41, "onset_of_direct_absorption_at_10_per_μm_eV": 7.51, "direct_absorption_at_589_nm_per_μm": 0, "efficiency_of_an_ideal_solar_cell_0.5_μm_thick_by_direct_absorption_percent": 0.0}, "ground_state": {"method": "r²SCAN+U", "program": "dft", "energy_above_hull_meV_per_atom": 2, "magnetic_order": "antiferromagnetic"}, "notes_on_the_results": {"notes": ["Every transition is moved up by 1.35 eV, which makes the least direct gap 6.23 eV, as in HSE06. That is also its band gap, to within 0.02 eV.", "The transition across r²SCAN+U's least direct gap, at Γ, is forbidden or nearly so: its Kane energy 2|p|²/m is under 0.01 eV. The first transition at that point whose mean Kane energy is 1 eV or more lies 2.02 eV higher.", "Direct absorption that is under 1 per μm, but can still matter in a thick piece, begins at the least direct gap of 6.23 eV.", "The polarisations' onsets lie close together: their spread, from where one reaches 1 per μm to where all do, is 0.04 eV.", "Up to 13 eV, the mean ε₂, smoothed by 0.1 eV, has 5 peaks, of which the lowest in energy and the most prominent are 0.22 at 7.0 eV, 0.90 at 7.6 eV, 1.2 at 8.7 eV and 1.3 at 11.4 eV."]}, "run_times": {"this_property": ["HSE06 single point with band energies (20 atoms, 24 k-points, bands at 4 k-points, spin-polarised): 47 s on 16 vCPUs (AMD EPYC).", "r²SCAN+U single point with independent-particle optics (20 atoms, 180 k-points, 90-point k-mesh for the optics, 153 bands, k·p interpolation between the k-points, spin-polarised): 60 s on 16 vCPUs (AMD EPYC).", "r²SCAN+U single point with independent-particle optics (20 atoms, 180 k-points, 1 k-point for the optics, 45 empty bands, spin-polarised): 76 s on 16 vCPUs (AMD EPYC).", "Together these used 49 vCPU-minutes."]}}